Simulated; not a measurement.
{"formula": "BaSc2Sb2O", "space_group": "P4/mmm", "property": "plasma frequency and Fermi velocity", "method": {"name": "r²SCAN+rVV10", "program": "The DFT code and BoltzTraP2 26.3.1", "known_error": "In our tests on 28 metals, its plasma frequencies missed the measured ones by 13% in the median and were mostly too high, most of all in the magnets Fe and FeSn, at 1.7 and 2.6 times the measured."}, "notes": ["BoltzTraP2 interpolated the bands from 324 irreducible k-points. The sums over the Fermi surface are at 300 K, without spin–orbit coupling. The plasma frequency is Drude's, unscreened. All electrons are taken to have one mean free path λ, which isn't calculated. Correlations that make electrons heavier are left out."], "values": {"plasma_frequency_eV": 1.92, "rms_fermi_velocity_1e5_m_per_s": 4.87, "resistivity_times_mean_free_path_1e-16_ohm_m2": 68.4, "lowest_plasma_frequency_eV": 1.47, "highest_plasma_frequency_eV": 2.59, "resistivity_times_mean_free_path_along_best_axis_1e-16_ohm_m2": 46.5, "resistivity_times_mean_free_path_along_worst_axis_1e-16_ohm_m2": 89.6}, "structure": {"cell": {"a": 4.361, "c": 7.816}, "sites": [["Ba", "1a", 0, 0, 0], ["Sc", "2e", 0, 0.5, 0.5], ["Sb", "2h", 0.5, 0.5, 0.2415], ["O", "1b", 0, 0, 0.5]], "relaxed_in": "r²SCAN+rVV10", "starting_structure": "a calculated one from the Alexandria database"}, "ground_state": {"method": "r²SCAN+rVV10", "program": "dft", "energy_above_hull_meV_per_atom": 20, "magnetic_order": "none"}, "notes_on_the_results": {"notes": ["The plasma frequency is 1.47 eV in the ab plane and 2.59 along c, with a root mean square of 1.92. On their own k-mesh, these sums have 0.15 states per eV and atom at the Fermi level.", "The resistivity times λ is 89.6 × 10⁻¹⁶ Ω m² in the ab plane and 46.5 along c, with a harmonic mean of 68.4."]}, "run_times": {"this_property": ["r²SCAN+rVV10 single point with band energies (6 atoms, 294 k-points, bands at 60 k-points): 11 s on 4 vCPUs (AMD EPYC).", "r²SCAN+rVV10 single point with band energies, 4 runs (6 atoms, 294 k-points): from 7 s (bands at 147 k-points) to 8 s (bands at 320 k-points) on 16 vCPUs (AMD EPYC), summing to 29 s.", "BoltzTraP2, band interpolation and Boltzmann transport, 3 runs (6 atoms, 5 bands): from 3 s (147 irreducible k-points) to 4 s (324 irreducible k-points) on 4 vCPUs (AMD EPYC), summing to 11 s.", "Together these used 9.2 vCPU-minutes."]}}